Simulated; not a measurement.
{"formula": "Cs2Mo3O10", "space_group": "C2/c", "property": "relaxed structure and formation energy", "method": {"name": "r²SCAN", "program": "dft", "known_error": "On oxides and halides in our tests, it missed measured formation enthalpies by 0.07 eV per atom and volumes by 1% on average. Its competing phases and elements may have used any of our builds. Put on one zero, their energies agreed within 0.13 meV per atom in nine of ten, but about one magnetic run in fifty ended in another state."}, "notes": ["A learned potential took the relaxation's first steps, and DFT finished it. No distortion of lower symmetry was looked for, except any that an order of spins or orbitals brings, so the crystal may be unstable against one.", "The hull is built from a list of measured and predicted phases of these elements, in the same method. Most of those were relaxed by a learned potential and then loosely by DFT, which in a few left the potential's cell as it was.", "In our tests the cohesive energies of 22 transition metals missed by 0.4 eV per atom on average, and a compound carries its elements' errors in proportion.", "A label such as Mo1 counts that element's sites, in the structure's order.", "The formation energy is relative to bcc Cs, bcc Mo and O₂ molecules.", "Our list of phases has no other structure of this formula, so none was compared.", "In a wide-gap oxide of Ti, V, Nb, Ta, Mo or W, the gap in r²SCAN is typically 0 to 15% below the measured edge of absorption, by our tests."], "structure": {"cell": {"a": 14.548, "b": 8.536, "c": 9.506, "beta": 97.03}, "sites": [["Cs", "8f", 0.178, 0.0775, 0.1616], ["Mo", "4e", 0, 0.7684, 0.25], ["Mo", "8f", 0.1051, 0.4339, 0.5249], ["O", "8f", 0.0238, 0.4312, 0.904], ["O", "8f", 0.0473, 0.1062, 0.88], ["O", "8f", 0.1159, 0.2934, 0.684], ["O", "8f", 0.1419, 0.3137, 0.3987], ["O", "8f", 0.1927, 0.4355, 0.0789]], "relaxed_in": "r²SCAN", "before_relaxation": {"source": "a measured one from the Crystallography Open Database", "space_group": "C2/c", "cell": {"a": 14.465, "b": 8.4, "c": 9.461, "beta": 97.74}, "sites": [["Cs", "8f", 0.178, 0.0783, 0.1603], ["Mo", "4e", 0, 0.7696, 0.25], ["Mo", "8f", 0.1047, 0.4304, 0.5256], ["O", "8f", 0.0233, 0.4284, 0.9038], ["O", "8f", 0.0471, 0.1018, 0.8791], ["O", "8f", 0.1184, 0.2889, 0.6856], ["O", "8f", 0.1394, 0.3105, 0.3968], ["O", "8f", 0.1935, 0.4383, 0.0791]]}}, "values": {"formation_energy_eV_per_atom": -2.223, "energy_above_hull_meV_per_atom": 0, "cohesive_energy_eV_per_atom": 5.33, "band_gap_eV": 3.83, "gap_is_direct": false, "least_direct_gap_eV": 3.91, "density_g_per_cm3": 4.05, "volume_Å3_per_atom": 19.53, "magnetic_order": "none", "dimensions_of_bonding": 3, "is_polar": false, "nearest_neighbours_Å": {"Mo–O": 1.71, "Cs–O": 3.1}, "neighbours": {"Cs": "10 O at 3.10 to 3.61 Å [1 more O at 4.17 Å]", "Mo1": "6 O (2 at 1.71, 2 at 1.94 and 2 at 2.24 Å, the nearest two 103° apart) [MoO₆ octahedron, uneven bonds, angles 70 to 103°]", "Mo2": "5 O at 1.71 to 2.07 Å", "O1": "3 Mo (1 at 1.93, 1 at 2.07 and 1 at 2.24 Å)", "O2": "1 Mo at 1.71 Å and 3 Cs (1 at 3.10, 1 at 3.37 and 1 at 3.61 Å)", "O3": "2 Mo at 1.92 and 1.94 Å (116° apart) and 2 Cs at 3.31 and 3.36 Å", "O4": "1 Mo at 1.71 Å and 2 Cs at 3.12 and 3.55 Å", "O5": "1 Mo at 1.72 Å and 3 Cs (1 at 3.14, 1 at 3.15 and 1 at 3.17 Å)"}, "shortest_distances_of_other_pairs_Å": {"Mo–Mo": 3.24, "Cs–Mo": 3.86}, "lowest_mixture_of_other_formulas": [{"formula": "Cs4Mo5O17", "space_group": "P-1", "share_of_atoms": 0.578, "formation_energy_eV_per_atom": -2.233, "structure_is_by_analogy": true}, {"formula": "Cs2Mo4O13", "space_group": "P-1", "share_of_atoms": 0.422, "formation_energy_eV_per_atom": -2.19, "structure_is_from": "the Materials Project"}], "energy_above_that_mixture_meV_per_atom": -8}, "measured": ["Measured at an unlisted temperature: a = 14.465 Å, b = 8.400 Å, c = 9.461 Å and β = 97.74° (Enjalbert et al., Acta Crystallographica C, 1999; COD 2008294). The relaxed volume is 2.9% larger. In the measured cell, the relaxed fractional coordinates put every atom within 0.06 Å of its measured place.", "Measured: formation enthalpy -3075 kJ/mol (monoclinic, powder, 298.15 K, solution calorimetry)."], "notes_on_the_results": {"notes": ["Through its 6 O, Mo1 shares edges with 2 Mo, and corners with 2 Mo (Mo–O–Mo 151°). Through its 5 O, Mo2 shares edges with 2 Mo, and a corner with 1 Mo (Mo–O–Mo 151°). That count leaves out Cs.", "The relaxed crystal is itself among the listed phases, one from the Materials Project, and the Materials Project or the COD lists a sample in its space group.", "No moments survive from a start with parallel spins.", "The band gap is indirect, from the zone-boundary point k = (1, 0, 0) to a point near k = (0.53, 0, −0.45). The least direct gap lies at a point near k = (0.53, 0, 0.3). Here k is in the reciprocal axes of the conventional cell."]}, "run_times": {"relaxation_and_ground_state": ["The learned potential PET-MAD, first guess at the structure, which DFT may not use (30 atoms): 25 s on 4 vCPUs (AMD EPYC).", "r²SCAN single point, 2 runs (30 atoms): 12 s (18 k-points, spin-polarised) and 15 s (72 k-points) on 16 vCPUs (AMD EPYC).", "r²SCAN relaxation (30 atoms, 18 k-points, 6 steps): 15 s on 16 vCPUs (AMD EPYC).", "r²SCAN single point with band energies, 2 runs (30 atoms, 18 k-points): 16 s (bands at 44 k-points) and 21 s (bands at 60 k-points) on 16 vCPUs (AMD EPYC).", "Together these used 23 vCPU-minutes."]}}